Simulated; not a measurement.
{"formula": "BaCuSiTe3", "space_group": "Pc", "property": "refractive index and optical absorption", "method": {"name": "r²SCAN+rVV10 by independent particles, moved to HSE06's gap, without excitons, local fields, phonons or spin–orbit coupling", "program": "dft", "known_error": "In our tests on 54 crystals with direct gaps over 1.2 eV, it missed the refractive index measured below the gap by 3% on average, while Abbe numbers were about a quarter too high, and absorption near the edge was often only half the measured."}, "notes": ["If p, d or f levels of Te form a band edge, spin–orbit coupling mixes them, which can brighten a weak or forbidden transition, though not one that parity forbids, and can shrink the spread between polarisations.", "The onsets share the error of HSE06's gap. In our tests on 80 compounds of Cu or Ag, HSE06 missed the measured gap by 0.35 eV on average, and was usually too narrow.", "Coordinates of k are in the reciprocal axes of the conventional cell.", "The remaining notes are on the crystal's structure and ground state.", "r²SCAN+rVV10 puts Cu's and Ag's filled d levels too high, so such a compound's gap is typically 0.6 to 1.1 eV too narrow, and can close.", "With spin–orbit coupling a gap in r²SCAN+rVV10 is usually too narrow, so it needn't be nearer the real one than the gap without."], "caution": "Some of these results are doubtful; see the notes after them.", "values": {"refractive_index_at_long_wavelengths": 2.83, "electronic_permittivity": 7.98, "refractive_index_at_589_nm": 3.26, "refractive_index_at_589_nm_by_polarisation": {"at 50° from c": 3.1, "along b": 3.13, "at 18° from a": 3.53}, "birefringence_at_long_wavelengths": 0.212, "birefringence_at_589_nm": 0.424, "abbe_number": null, "onset_of_direct_absorption_at_1_per_μm_eV": 2.33, "onset_above_band_gap_eV": 0.19, "onset_of_direct_absorption_at_10_per_μm_eV": 2.53, "direct_absorption_at_589_nm_per_μm": 0, "efficiency_of_an_ideal_solar_cell_0.5_μm_thick_by_direct_absorption_percent": 14.8}, "structure": {"cell": {"a": 7.531, "b": 8.872, "c": 13.092, "beta": 121.74}, "sites": [["Ba", "2a", 0, 0.1275, 0], ["Ba", "2a", 0.3449, 0.3543, 0.4886], ["Cu", "2a", 0.6324, 0.4996, 0.8875], ["Cu", "2a", 0.8081, 0.1687, 0.6939], ["Si", "2a", 0.0887, 0.3537, 0.6963], ["Si", "2a", 0.341, 0.1674, 0.8032], ["Te", "2a", 0.1006, 0.0373, 0.2947], ["Te", "2a", 0.2947, 0.4246, 0.1929], ["Te", "2a", 0.4977, 0.0433, 0.6936], ["Te", "2a", 0.5876, 0.2866, 0.0041], ["Te", "2a", 0.819, 0.2508, 0.4914], ["Te", "2a", 0.8883, 0.4361, 0.7949]], "relaxed_in": "r²SCAN+rVV10", "starting_structure": "a calculated one from the Open Quantum Materials Database"}, "ground_state": {"method": "r²SCAN+rVV10", "program": "dft", "energy_above_hull_meV_per_atom": 14, "magnetic_order": "none"}, "notes_on_the_results": {"notes": ["Every transition is moved up by 0.52 eV, which makes the least direct gap 2.26 eV, as in HSE06. The band gap in HSE06 is 2.15 eV, and without phonons nothing is absorbed between the two.", "The transition across r²SCAN+rVV10's least direct gap, at a point near k = (0, 0.17, 0), is weak: its Kane energy 2|p|²/m is 0.20 eV, as a mean over polarisations. The first transition at that point whose mean Kane energy is 1 eV or more lies 0.54 eV higher.", "Some polarisation reaches 1 per μm at 2.28 eV, and at 2.38 eV all of them do, a spread of 0.10 eV. The first polarisation lies at 10° from a and the last along b, 90° apart.", "Up to 9 eV, the mean ε₂, smoothed by 0.1 eV, has a peak of 11 at 4.3 eV.", "The mean index rises by 0.5737 from 656 to 486 nm, for an Abbe number of 3.9, which doesn't count, since the crystal absorbs at or near those wavelengths.", "Sunlight (AM1.5G) offers 11.6 mA/cm² above the band gap of 2.15 eV, of which a film 500 nm thick on a mirror, with no reflection at its front, absorbs 8.7 by direct transitions. With only the radiative loss of a perfect absorber with that gap, a film's efficiency would be 14.8%.", "Spin–orbit coupling, which is left out, narrows the least direct gap by 0.19 eV, and may move the onsets by as much. The absorption at 589 nm could then be much stronger.", "The remaining notes are on the crystal's structure and ground state.", "The ground state's band edges weren't searched for again with spin–orbit coupling, so its gap with that may be too wide."]}, "run_times": {"this_property": ["HSE06 single point with band energies (24 atoms, 12 k-points, bands at 10 k-points): 74 s on 32 vCPUs (AMD EPYC).", "r²SCAN+rVV10 single point with independent-particle optics (24 atoms, 24 k-points, 12-point k-mesh for the optics, 311 bands, k·p interpolation between the k-points): 54 s on 16 vCPUs (AMD EPYC).", "r²SCAN+rVV10 single point with independent-particle optics (24 atoms, 24 k-points, 1 k-point for the optics, 66 empty bands): 59 s on 16 vCPUs (AMD EPYC).", "Together these used 70 vCPU-minutes."]}}